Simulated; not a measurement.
{"formula": "Rb2PbCe2S6", "space_group": "C2/m", "property": "spin–orbit splittings at the band edges", "method": {"name": "r²SCAN with spin–orbit coupling", "program": "dft", "known_error": "In our tests on 11 semiconductors with no atom heavier than tellurium, r²SCAN's split-off energies were typically 5% under the measured ones (in Carrier and Wei, arXiv:cond-mat/0403409), while its gaps are usually too narrow, and its spin splittings have had only one test against measurement (Sakano et al., arXiv:1205.3005)."}, "notes": ["The bands, and so the gap, were made self-consistent with spin–orbit coupling, with no atom moved.", "The crystal has an inversion, which with time reversal keeps every level twofold, so no band's spins are split.", "Coordinates of k are in the reciprocal axes of the conventional cell.", "The remaining notes are on the crystal's structure and ground state.", "r²SCAN leaves the 4f electron of trivalent Ce at the Fermi level, which can make an insulator a metal. A partly filled 4f shell has several states in r²SCAN, and a calculation can end in one that is up to 0.1 eV per atom above the lowest."], "caution": "The crystal's structure or ground state is in some doubt; see the notes after the results.", "structure": {"cell": {"a": 7.142, "b": 12.464, "c": 7.954, "beta": 106.05}, "sites": [["Rb", "4g", 0, 0.1581, 0], ["Pb", "2c", 0, 0, 0.5], ["Ce", "4h", 0, 0.3345, 0.5], ["S", "4i", 0.2972, 0, 0.3059], ["S", "8j", 0.2361, 0.1801, 0.6918]], "relaxed_in": "r²SCAN+rVV10", "starting_structure": "a calculated one from the Alexandria database"}, "values": {"r²SCAN_gap_without_the_coupling_eV": 1.06, "r²SCAN_gap_with_the_coupling_eV": 0.97, "valence_top_at": "near k = (0, 0.17, 0)", "conduction_bottom_at": "near k = (0, 0.17, 0.5)", "valence_spin_splitting_meV": 0, "valence_spin_splitting_coefficient_α_eV_Å": 0, "conduction_spin_splitting_meV": 0, "conduction_spin_splitting_coefficient_α_eV_Å": 0}, "ground_state": {"method": "r²SCAN+rVV10", "program": "dft", "energy_above_hull_meV_per_atom": 41, "magnetic_order": "none"}, "notes_on_the_results": {"notes": ["Without the coupling, neither edge is a threefold level that lies clear of the other bands, so no split-off energy is given.", "The remaining notes are on the crystal's structure and ground state.", "Spin–orbit coupling narrows the gap in r²SCAN+rVV10 little, if at all. In our tests on such compounds of Pb, Bi or Po, that gap was typically 20 to 30% narrower than HSE06's, which may itself be too wide.", "Its Ce comes out tetravalent, with no moment, which is doubtful in a compound without N, O, F or Cl: in our tests Ce was trivalent in all 30 such compounds that had a gap and a measured structure, though most of their formulas ask for that. So the real crystal, if it exists, may have moments on Ce, and then a narrower gap or none, whatever the method's usual error."]}, "run_times": {"this_property": ["r²SCAN single point, 2 runs (11 atoms): 12 s (30 k-points) and 25 s (108 k-points) on 4 vCPUs (Intel Xeon).", "r²SCAN single point with band energies (11 atoms, 30 k-points, bands at 68 k-points): 10 s on 16 vCPUs (Intel Xeon).", "r²SCAN single point with band energies, 2 runs (11 atoms, 30 k-points): 17 s (bands at 8 k-points) and 18 s (bands at 11 k-points) on 4 vCPUs (Intel Xeon).", "r²SCAN+SOC single point with band energies (11 atoms, 30 k-points, with a search for the band edges over many further k-points): 17 s on 16 vCPUs (AMD EPYC).", "Together these used 12 vCPU-minutes."]}}